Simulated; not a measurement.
{"formula": "Sr3V(BO3)3", "space_group": "R-3", "property": "effective masses", "method": {"name": "r²SCAN+U without spin–orbit coupling or phonons, as the bare bands' conductivity masses, averaged over each edge's carriers at 300 K", "program": "The DFT code and BoltzTraP2 26.3.1"}, "notes": ["A carrier's mass is the harmonic mean over directions.", "The distance to the next band is the least at one k-point, among the states within 0.1 eV of the edge.", "A density-of-states mass is that of one band with both spins which would hold as many carriers.", "The moments are held in their order, which a real crystal may have lost at 300 K. Another order, even of nearly the same energy, can halve or double a heavy mass.", "Values are capped at 50 mₑ. A heavier mass is only rough, and the interpolation's noise can make it far too light.", "These masses can depend strongly on the U, and with the same U two codes differed by a quarter in one of our tests. Real carriers in such a crystal may hop as small polarons, which are left out.", "Coordinates of k are in the reciprocal axes of the conventional cell.", "The remaining notes are on the crystal's structure and ground state.", "In our tests on oxides, the gap in r²SCAN with a U missed measured ones by 0.5 eV on average, and was about as often too wide as too narrow.", "r²SCAN+U can choose the wrong magnetic order, or give one to a crystal that really has none."], "caution": "Some of these results are doubtful; see the notes after them.", "structure": {"cell": {"a": 12.002, "c": 9.068}, "sites": [["Sr", "18f", 0.0397, 0.4721, 0.306], ["V", "3a", 0, 0, 0], ["V", "3b", 0, 0, 0.5], ["B", "18f", 0.0551, 0.1875, 0.2319], ["O", "18f", 0.0099, 0.2652, 0.1838], ["O", "18f", 0.0276, 0.8796, 0.1383], ["O", "18f", 0.0486, 0.159, 0.3809]], "relaxed_in": "r²SCAN+U (U = 1 eV on V)", "starting_structure": "a guess, made by putting other elements into another crystal's structure, and relaxing or resizing it with learned potentials"}, "values": {"electron_mass_mₑ": 11, "electron_masses_by_direction_mₑ": {"in the ab plane": "over 50", "along c": 3.7}, "electron_density_of_states_mass_mₑ": 9.7, "effective_density_of_conduction_states_at_300_K_per_cm3": 7.6e+20, "conduction_bottom_at": "near k = (1, 0, 0.01)", "distance_to_the_next_conduction_band_of_its_spin_eV": 0.06, "distance_to_the_conduction_bottom_of_the_other_spin_eV": 1.23, "hole_mass_mₑ": 43, "hole_masses_by_direction_mₑ": {"in the ab plane": 45, "along c": 41}, "hole_density_of_states_mass_mₑ": 17, "effective_density_of_valence_states_at_300_K_per_cm3": 1.8e+21, "valence_top_at": "Γ", "distance_to_the_next_valence_band_of_its_spin_eV": 0.0, "distance_to_the_valence_top_of_the_other_spin_eV": 1.56}, "ground_state": {"method": "r²SCAN+U", "program": "dft", "energy_above_hull_meV_per_atom": 0, "magnetic_order": "ferromagnetic", "kind_of_order_is_decided_in_this_method": false}, "notes_on_the_results": {"notes": ["Electrons, whose edge lies at a point near k = (1, 0, 0.01): 250 mₑ in the ab plane and 3.72 along c, with a harmonic mean of 10.8. Their density-of-states mass, that of one band with both spins which would hold as many carriers as all their valleys do, is 9.72 mₑ. At the edge's own wavevector, the next band of its spin lies 0.25 eV higher. Among the states within 0.1 eV of the edge, that vertical distance falls to about 0.06 eV. The other spin's edge lies about 1.23 eV higher.", "Two bands of one spin meet at the valence top.", "HSE06 puts the conduction bottom near k = (0.33, 0.33, 0), so the electrons' masses may differ from these.", "The gap of these bands, 1.53 eV, is well under HSE06's, 3.22, but HSE06 can overstate the gaps of such compounds, so either may be the nearer.", "The remaining notes are on the crystal's structure and ground state.", "The magnetic order is undecided, since the lowest states are too close to rank with confidence."], "on_the_method": {"known_error": "We have no test on magnets or on bands as narrow as its electrons' and holes', whose masses depend strongly on the functional and the U, and whose real carriers often hop as small polarons."}}, "run_times": {"this_property": ["r²SCAN+U single point with band energies, 4 runs (32 atoms, 128 k-points, spin-polarised): from 28 s (bands at 30 k-points) to 78 s (bands at 320 k-points) on 16 vCPUs (AMD EPYC), summing to 4.3 min.", "BoltzTraP2, band interpolation and Boltzmann transport (32 atoms, 6 bands, 120 irreducible k-points): 3 s on 4 vCPUs (Intel Xeon).", "Together these used 68 vCPU-minutes."]}}